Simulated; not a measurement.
{"formula": "AgIn5S8", "space_group": "P-42m", "property": "band gap", "method": {"name": "HSE06, without phonons or spin–orbit coupling, but for the values that name the coupling", "program": "dft", "known_error": "In our tests on 80 compounds of Cu or Ag, HSE06 missed the measured gap by 0.35 eV on average, and was usually too narrow."}, "structure": {"cell": {"a": 5.57, "c": 11.335}, "sites": [["Ag", "1a", 0, 0, 0], ["In", "1b", 0.5, 0.5, 0.5], ["In", "4m", 0, 0.5, 0.2463], ["S", "4n", 0.2307, 0.2307, 0.3866], ["S", "4n", 0.271, 0.271, 0.8784]], "relaxed_in": "r²SCAN+rVV10", "starting_structure": "a calculated one from the Open Quantum Materials Database"}, "values": {"band_gap_eV": 1.7, "gap_type": "indirect", "valence_top_at": "A", "conduction_bottom_at": "Γ", "least_direct_gap_eV": 1.83, "least_direct_gap_at": "Γ", "band_gap_with_spin_orbit_eV": 1.68}, "measured": ["Measured on AgIn5S8 (Fd-3m): band gap 1.8 eV (300 K).", "Measured on AgIn5S8 (alloy, Fd-3m): band gap 1.8 eV (optical absorption).", "Measured on AgIn5S8 (Fd-3m): band gap 1.8 eV (Pt-loaded photocatalyst)."], "ground_state": {"method": "r²SCAN+rVV10", "program": "dft", "energy_above_hull_meV_per_atom": 64, "band_gap_eV": 1.02, "magnetic_order": "none"}, "notes_on_the_results": {"notes": ["The gap with spin–orbit coupling is HSE06's, less the 0.02 eV that the coupling takes from the gap in r²SCAN on this structure.", "The remaining notes are on the crystal's structure and ground state.", "The crystal lies 64 meV per atom above another structure of this formula, one from the Materials Project in space group F-43m."]}, "run_times": {"this_property": ["HSE06 single point with band energies (14 atoms, 75 k-points, bands at 3 k-points): 38 s on 16 vCPUs (AMD EPYC).", "r²SCAN single point, 2 runs (14 atoms): 15 s (32 k-points) and 21 s (128 k-points) on 4 vCPUs (AMD EPYC).", "r²SCAN single point with band energies, 5 runs (14 atoms, 32 k-points): from 14 s (bands at 9 k-points) to 21 s (bands at 26 k-points) on 4 vCPUs (AMD EPYC), summing to 82 s.", "r²SCAN+SOC single point with band energies (14 atoms, 32 k-points, with a search for the band edges over many further k-points): 53 s on 16 vCPUs (AMD EPYC).", "Together these used 32 vCPU-minutes.", "Of these, the runs added for a study of the band edges with spin–orbit coupling (methods run: r²SCAN, r²SCAN+SOC) used 22 vCPU-minutes.", "A calculation may also rest on runs that weren't added for it."]}}